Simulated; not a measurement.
{"series": "SiBr3* → SiBr2* + Br*, on the clean faces of conductors", "what_changes": "the face", "about": "These values are gathered from the members' own records, and the series may have further members that aren't given here. A pair of members is compared in the methods that have both. The methods disagree on it if two put it in opposite orders, each by more than any stated margin, and it's otherwise too close to tell if one is within that margin. Signs are counted likewise. A percentage is null where the mean size is within the margin. Agreement between methods doesn't show that they're right.", "quantities": [{"quantity": "the reaction's energy, in eV", "methods_and_checks": ["Plane-wave PAW DFT. rev-vdW-DF2 made the structures and vibrations, from starts that learned potentials proposed, and r²SCAN+rVV10, optB88-vdW and RPBE are single points on those structures. optB88-vdW is close kin to rev-vdW-DF2, so their agreement shows little, and RPBE has no dispersion, so it binds large fragments too weakly. A star marks what is adsorbed. Each fragment is alone in its cell on a clean face, where a film that grows is crowded and rough. Energies are electronic, with no zero-point energy unless they say so. Against 9 binding energies of H, O and small molecules on Ru, Rh and Ir, derived from measurements, the mean absolute error was 0.33 eV (29% of the mean size) in rev-vdW-DF2, 0.49 (43%) in r²SCAN+rVV10, 0.33 (29%) in optB88-vdW and 0.29 (25%) in RPBE. In rev-vdW-DF2, all of them were too strong. RPBE's error is mostly that of NH₃ and two alkanes, which it binds too weakly or not at all. In rev-vdW-DF2, 7 differences between them of over 0.2 eV (0.61 on average) were 25% off, and 100% had the right sign. So rev-vdW-DF2 missed our pass mark (0.2 eV and 25%, with differences under 50% off and 85% right in sign). Trends between faces are barely tested. No measured case had a halogen, a precursor or a large ligand, or was on Mo or a compound."], "members": [{"member": "C49-TiSi₂(021)", "rev-vdW-DF2": -0.76, "r²SCAN+rVV10": -0.83, "optB88-vdW": -0.65, "RPBE": -0.66}, {"member": "C54-TiSi₂(111)", "rev-vdW-DF2": -0.06, "r²SCAN+rVV10": -0.07, "optB88-vdW": -0.02, "RPBE": -0.09}, {"member": "HfSi(210)", "rev-vdW-DF2": -0.42, "r²SCAN+rVV10": -0.38, "optB88-vdW": -0.42, "RPBE": -0.33}, {"member": "Mo(110)", "rev-vdW-DF2": -1.91, "r²SCAN+rVV10": -2.22, "optB88-vdW": -1.82, "RPBE": -2.12}, {"member": "Mo(111)", "rev-vdW-DF2": -0.99, "r²SCAN+rVV10": -1.05, "optB88-vdW": -1.0, "RPBE": -0.9}, {"member": "Mo₃Si(110)", "rev-vdW-DF2": 0.01, "r²SCAN+rVV10": -0.02, "optB88-vdW": 0.04, "RPBE": -0.02}, {"member": "Mo₅Si₃(110)", "rev-vdW-DF2": -0.98, "r²SCAN+rVV10": -1.21, "optB88-vdW": -1.02, "RPBE": -1.4}, {"member": "NbSi₂(10-12)", "rev-vdW-DF2": -0.42, "r²SCAN+rVV10": -0.54, "optB88-vdW": -0.35, "RPBE": -0.36}, {"member": "ScSi(010)", "rev-vdW-DF2": -1.36, "r²SCAN+rVV10": -1.43, "optB88-vdW": -1.38, "RPBE": -1.31}, {"member": "TaSi₂(10-12)", "rev-vdW-DF2": -0.3, "r²SCAN+rVV10": -0.39, "optB88-vdW": -0.3, "RPBE": -0.25}, {"member": "TiSi(210)", "rev-vdW-DF2": -0.23, "r²SCAN+rVV10": -0.16, "optB88-vdW": -0.23, "RPBE": -0.13}, {"member": "ZrSi₂(021)", "rev-vdW-DF2": -0.83, "r²SCAN+rVV10": -0.89, "optB88-vdW": -0.73, "RPBE": -0.8}, {"member": "hexagonal MoSi₂(10-11)", "note": "SiBr3* moves an atom of the slab by 1.1 Å, so it doesn't simply lie on the face as that was cut. Br* moves an atom of the slab by 0.8 Å, so it doesn't simply lie on the face as that was cut.", "rev-vdW-DF2": -0.94, "r²SCAN+rVV10": -0.99, "optB88-vdW": -0.9, "RPBE": -0.89}, {"member": "tetragonal MoSi₂(110)", "rev-vdW-DF2": -0.41, "r²SCAN+rVV10": -0.38, "optB88-vdW": -0.44, "RPBE": -0.3}, {"member": "tetragonal MoSi₂(112)", "rev-vdW-DF2": -0.42, "r²SCAN+rVV10": -0.46, "optB88-vdW": -0.36, "RPBE": -0.25}, {"member": "tetragonal WSi₂(112)", "rev-vdW-DF2": -0.49, "r²SCAN+rVV10": -0.57, "optB88-vdW": -0.42, "RPBE": -0.31}], "agreement": {"margin": 0.05, "all methods but RPBE": {"on_each_member's_sign": {"agree": 14, "disagree": 0, "too_close_to_tell": 2}, "on_each_pair's_order": {"agree": 104, "disagree": 4, "too_close_to_tell": 12}}, "all methods": {"on_each_member's_sign": {"agree": 14, "disagree": 0, "too_close_to_tell": 2}, "on_each_pair's_order": {"agree": 101, "disagree": 5, "too_close_to_tell": 14}}, "r²SCAN+rVV10 against rev-vdW-DF2": {"on_each_member's_sign": {"agree": 15, "disagree": 0, "too_close_to_tell": 1}, "on_each_pair's_order": {"agree": 107, "disagree": 0, "too_close_to_tell": 13}, "mean_difference": -0.0675, "mean_absolute_difference_as_percent_of_the_mean_size": 12.9, "mean_absolute_difference_in_changes_between_members_as_percent_of_their_mean_size": 18.1}, "optB88-vdW against rev-vdW-DF2": {"on_each_member's_sign": {"agree": 14, "disagree": 0, "too_close_to_tell": 2}, "on_each_pair's_order": {"agree": 108, "disagree": 0, "too_close_to_tell": 12}, "mean_difference": 0.0319, "mean_absolute_difference_as_percent_of_the_mean_size": 6.7, "mean_absolute_difference_in_changes_between_members_as_percent_of_their_mean_size": 10.1}, "RPBE against rev-vdW-DF2": {"on_each_member's_sign": {"agree": 15, "disagree": 0, "too_close_to_tell": 1}, "on_each_pair's_order": {"agree": 104, "disagree": 1, "too_close_to_tell": 15}, "mean_difference": 0.0244, "mean_absolute_difference_as_percent_of_the_mean_size": 16.8, "mean_absolute_difference_in_changes_between_members_as_percent_of_their_mean_size": 26.1}}}, {"quantity": "the barrier, as the rise from the reactants to the highest of them, the top and the products, in eV", "methods_and_checks": ["Plane-wave PAW DFT. rev-vdW-DF2 made the structures and vibrations, from starts that learned potentials proposed, and r²SCAN+rVV10, optB88-vdW and RPBE are single points on those structures. optB88-vdW is close kin to rev-vdW-DF2, so their agreement shows little, and RPBE has no dispersion, so it binds large fragments too weakly. A star marks what is adsorbed. Each fragment is alone in its cell on a clean face, where a film that grows is crowded and rough. Energies are electronic, with no zero-point energy unless they say so. Against 15 barriers of small molecules on Ru, Rh, Ir and NiAl, derived from measurements (three are those of functionals that match molecular beams, one of them RPBE), the mean absolute error was 0.41 eV (46% of the mean size) in rev-vdW-DF2, 0.50 (55%) in r²SCAN+rVV10, 0.35 (39%) in optB88-vdW and 0.16 (18%) in RPBE. On average rev-vdW-DF2 put the 7 from the gas 0.56 eV (77%) too low, the 5 splittings on the surface 0.29 eV (31%) too low and the 3 recombinations 0.28 eV (22%) too high. In rev-vdW-DF2, 29 differences between them of over 0.2 eV (0.87 on average) were 58% off, and 86% had the right sign. So rev-vdW-DF2 missed our pass mark (0.2 eV and 25%, with differences under 50% off and 85% right in sign). RPBE met it. Trends between faces are barely tested. No measured case had a halogen, a precursor or a large ligand, or was on Mo or a silicide."], "members": [{"member": "C49-TiSi₂(021)", "note": "The saddle's mode hardly changes the reacting Si–Br distance, so it's mainly another motion, such as a turn, a slide or an approach to the slab.", "rev-vdW-DF2": 0.25, "r²SCAN+rVV10": 0.45, "optB88-vdW": 0.31, "RPBE": 0.35}, {"member": "C54-TiSi₂(111)", "rev-vdW-DF2": 0.12, "r²SCAN+rVV10": 0.13, "optB88-vdW": 0.13, "RPBE": 0.05}, {"member": "C54-TiSi₂(131)", "note": "Further bonds part past its top.", "rev-vdW-DF2": 0.08, "r²SCAN+rVV10": 0.11, "optB88-vdW": 0.04, "RPBE": 0.07}, {"member": "HfSi(210)", "rev-vdW-DF2": 0.06, "r²SCAN+rVV10": 0.08, "optB88-vdW": 0.05, "RPBE": 0.05}, {"member": "Mo(110)", "note": "The saddle's mode hardly changes the reacting Br–Si distance, so it's mainly another motion, such as a turn, a slide or an approach to the slab. Further bonds part past its top.", "rev-vdW-DF2": 0.03, "r²SCAN+rVV10": 0.06, "optB88-vdW": 0.05, "RPBE": 0.06}, {"member": "Mo(111)", "rev-vdW-DF2": 0.13, "r²SCAN+rVV10": 0.19, "optB88-vdW": 0.11, "RPBE": 0.12}, {"member": "Mo(321)", "note": "Further bonds part past its top.", "rev-vdW-DF2": 0.06, "r²SCAN+rVV10": 0.12, "optB88-vdW": 0.08, "RPBE": 0.1}, {"member": "Mo₃Si(110)", "rev-vdW-DF2": 0.19, "r²SCAN+rVV10": 0.22, "optB88-vdW": 0.2, "RPBE": 0.22}, {"member": "Mo₅Si₃(110)", "note": "Further bonds part past its top.", "rev-vdW-DF2": 0.14, "r²SCAN+rVV10": 0.18, "optB88-vdW": 0.16, "RPBE": 0.1}, {"member": "NbSi₂(10-12)", "note": "In DFT a rough band between a minimum of the reactants and one of the products showed no saddle above both, so the top is the highest minimum on it.", "rev-vdW-DF2": 0.09, "r²SCAN+rVV10": 0.11, "optB88-vdW": 0.11, "RPBE": 0.14}, {"member": "ScSi(010)", "note": "Further bonds part past its top.", "rev-vdW-DF2": 0.04, "r²SCAN+rVV10": 0.04, "optB88-vdW": 0.04, "RPBE": 0.03}, {"member": "TaSi₂(10-12)", "rev-vdW-DF2": 0.16, "r²SCAN+rVV10": 0.17, "optB88-vdW": 0.16, "RPBE": 0.17}, {"member": "TiSi(210)", "rev-vdW-DF2": 0.07, "r²SCAN+rVV10": 0.11, "optB88-vdW": 0.06, "RPBE": 0.08}, {"member": "W(110)", "note": "Further bonds part past its top.", "rev-vdW-DF2": 0.01, "r²SCAN+rVV10": 0.0, "optB88-vdW": 0.03, "RPBE": 0.04}, {"member": "ZrSi₂(021)", "note": "In DFT a rough band between a minimum of the reactants and one of the products showed no saddle above both, so the top is the highest minimum on it.", "rev-vdW-DF2": 0.2, "r²SCAN+rVV10": 0.28, "optB88-vdW": 0.3, "RPBE": 0.37}, {"member": "hexagonal MoSi₂(10-11)", "note": "SiBr3* moves an atom of the slab by 1.1 Å, so it doesn't simply lie on the face as that was cut. Br* moves an atom of the slab by 0.8 Å, so it doesn't simply lie on the face as that was cut. The top moves an atom of the slab by 0.91 Å, so it doesn't simply lie on the face as that was cut.", "rev-vdW-DF2": 0.12, "r²SCAN+rVV10": 0.16, "optB88-vdW": 0.13, "RPBE": 0.1}, {"member": "tetragonal MoSi₂(110)", "rev-vdW-DF2": 0.12, "r²SCAN+rVV10": 0.14, "optB88-vdW": 0.1, "RPBE": 0.11}, {"member": "tetragonal MoSi₂(112)", "note": "The saddle's mode hardly changes the reacting Br–Si distance, so it's mainly another motion, such as a turn, a slide or an approach to the slab. On a rigid slab the saddle has no imaginary mode, so its lowest one is left out of the rates.", "rev-vdW-DF2": 0.09, "r²SCAN+rVV10": 0.17, "optB88-vdW": 0.22, "RPBE": 0.45}, {"member": "tetragonal WSi₂(112)", "note": "The saddle's mode hardly changes the reacting Si–Br distance, so it's mainly another motion, such as a turn, a slide or an approach to the slab. On a rigid slab the saddle has no imaginary mode, so its lowest one is left out of the rates.", "rev-vdW-DF2": 0.1, "r²SCAN+rVV10": 0.13, "optB88-vdW": 0.23, "RPBE": 0.47}], "agreement": {"margin": 0.05, "all methods but RPBE": {"on_each_member's_sign": {"agree": 14, "disagree": 0, "too_close_to_tell": 5}, "on_each_pair's_order": {"agree": 75, "disagree": 3, "too_close_to_tell": 93}}, "all methods": {"on_each_member's_sign": {"agree": 13, "disagree": 0, "too_close_to_tell": 6}, "on_each_pair's_order": {"agree": 61, "disagree": 9, "too_close_to_tell": 101}}, "r²SCAN+rVV10 against rev-vdW-DF2": {"on_each_member's_sign": {"agree": 16, "disagree": 0, "too_close_to_tell": 3}, "on_each_pair's_order": {"agree": 83, "disagree": 0, "too_close_to_tell": 88}, "mean_difference": 0.0416, "mean_absolute_difference_as_percent_of_the_mean_size": 39.3, "mean_absolute_difference_in_changes_between_members_as_percent_of_their_mean_size": 61.1}, "optB88-vdW against rev-vdW-DF2": {"on_each_member's_sign": {"agree": 14, "disagree": 0, "too_close_to_tell": 5}, "on_each_pair's_order": {"agree": 79, "disagree": 2, "too_close_to_tell": 90}, "mean_difference": 0.0237, "mean_absolute_difference_as_percent_of_the_mean_size": 31.6, "mean_absolute_difference_in_changes_between_members_as_percent_of_their_mean_size": 71.6}, "RPBE against rev-vdW-DF2": {"on_each_member's_sign": {"agree": 14, "disagree": 0, "too_close_to_tell": 5}, "on_each_pair's_order": {"agree": 65, "disagree": 8, "too_close_to_tell": 98}, "mean_difference": 0.0537, "mean_absolute_difference_as_percent_of_the_mean_size": 67.0, "mean_absolute_difference_in_changes_between_members_as_percent_of_their_mean_size": 164.0}}}]}